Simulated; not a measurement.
{"what": "The passage of one Cu atom through graphene with a six-atom hole (one ring) whose 6 rim atoms are replaced by O.", "series": ["Metals through graphene with a six-atom hole (one ring) whose 6 rim atoms are replaced by O (the metal changes)", "Cu through openings in graphene (the opening changes)"], "method": "Plane-wave PAW DFT in our DFT code, with a smooth cutoff about 540 eV, Gaussian smearing of 0.05 eV, a dipole correction and a search for lower electronic states at each minimum and top. Structures, and every value that names no other method, are from r²SCAN+rVV10 on a shifted 2×2 k-mesh, at its own lattice constant. The values of HSE06+rVV10, rev-vdW-DF2, RPBE are single points at those structures, and not their own minima or saddles. HSE06's rVV10 has our DFT code's own fitted damping. RPBE has no dispersion. Each value under energies includes the change that r²SCAN+rVV10 gave on a shifted 4×4 k-mesh. The periodic cell is neutral, with one guest, and the sheet free-standing, with no substrate, metal film or field. Energies are static, with no zero-point or thermal terms, and with collinear spin and no spin–orbit coupling.", "search": "The learned potential PET-MAD-S 1.6 proposed the structures: it dropped the atom on up to ten spots of each face (or of one, where they're alike) and put it at 16 random places in the sheet, all within 3.4 Å of the defect's middle. The minima and tops given here were then relaxed in r²SCAN+rVV10, with every atom free and the cell fixed, the tops by a climbing elastic band. The atom was also dropped into the widest channel, and straight over the potential's best landing, in r²SCAN+rVV10 itself. The path is the lowest over all those hops, which may be joined through copies by symmetry. Hops that looked far lower than the highest weren't climbed. No path was tried on which the atom stays behind in place of one of the sheet's, so a lower route may exist.", "lab_check": "The barriers are unchecked, as we found no measured one for a metal's passage through a known opening. Against related measurements, mostly on supported sheets or bulk crystals, r²SCAN+rVV10 missed two of our marks. Taking a top under the free atom's energy plus 0.3 eV as passable, it gave 4 of 5 reported outcomes (3 of them inferred with DFT's help), but not the only one that was blocked, Au at bilayer silica. For K on graphene it gave a binding 46% (0.46 eV) stronger, and a height just over 7% lower, than those on graphite, against marks of 25% and 7%. It met our marks on 6 bond lengths in graphene's holes (1.2% off on average; 4 are EXAFS fits of N-doped carbon powders) and on adatoms' sites and magnetism (5 of 6 right, but not Co's site).", "known_errors": "The search can miss a lower path or minimum. A second one, with other random starts and twice the effort, moved 5 of 58 random cases' barriers by over 0.1 eV: one down by 0.4 eV (53%), and four up by 8 to 14%. Another learned potential led DFT to a barrier over 0.1 eV lower in 2 of 27 (by 4 to 5%), and to such a deeper minimum in 1 of 28 (by 7% of its binding). Cells about twice as large moved 10 barriers by 0.05 eV on average (1.5% of their mean, but 45% of the smallest), and their binding energies by up to 7%, though the cases that depend most on the k-mesh weren't among them. In 4 cases VASP, on the same structures, differed by up to 0.02 eV in the barrier (at most 8%) and up to 0.13 eV in the binding energy (29% of that one).", "definitions": "A minimum counts if the guest has pulled none of the sheet's atoms from its place and lies within 4.2 Å of the defect's axis, or else only where no other was found. A landing is the lowest such one that an atom dropped from that side relaxed into, which can lie within the sheet, or at which the proposed paths stopped at over 0.5 Å from the middle on that side, if the way from there has the same top. A barrier is the path's top over that landing, so it leaves out the energy to get away again afterwards. The binding energy is the free atom's and the empty sheet's, less that of the deepest minimum that counts, which needn't lie on the path. A height is over the sheet's middle plane, as that lies about the atom. The solid metal is fcc Cu.", "empty_sheet": {"cell": "C60O6", "unstrained_lattice_constant_A": 2.455, "faces_are_alike": true, "widest_straight_channel_radius_to_the_nuclei_A": 2.83, "buckling_A": 0.0, "cell_moment_muB": {"r²SCAN+rVV10": 0.0, "HSE06+rVV10": 0.0, "rev-vdW-DF2": 0.0, "RPBE": 0.0}, "work_function_of_the_upper_face_eV": 4.06, "about": "This is the lowest form that was found from starts near the plain cut. One whose atoms have hopped to other sites could be lower.", "largest_move_as_the_opening_relaxed_A": 0.04}, "free_atom_moment_muB": {"r²SCAN+rVV10": 1.0, "HSE06+rVV10": 1.0, "rev-vdW-DF2": 1.0, "RPBE": 1.0}, "energies": {"barrier_from_above_eV": {"r²SCAN+rVV10": 0.43, "HSE06+rVV10": 0.26, "rev-vdW-DF2": 0.36, "RPBE": 0.46}, "binding_energy_eV": {"r²SCAN+rVV10": 0.66, "HSE06+rVV10": 0.25, "rev-vdW-DF2": 0.43, "RPBE": -0.02}, "top_over_the_free_atom_eV": {"r²SCAN+rVV10": -0.23, "HSE06+rVV10": 0.0, "rev-vdW-DF2": -0.07, "RPBE": 0.48}, "deepest_minimum_over_the_solid_metal_eV": {"r²SCAN+rVV10": 3.47}, "top_over_the_solid_metal_eV": {"r²SCAN+rVV10": 3.9}, "deepest_minimum_over_an_adatom_on_the_perfect_sheet_eV": {"r²SCAN+rVV10": -0.04, "HSE06+rVV10": 0.0, "rev-vdW-DF2": -0.04, "RPBE": -0.08}, "top_over_an_adatom_on_the_perfect_sheet_eV": {"r²SCAN+rVV10": 0.39, "HSE06+rVV10": 0.25, "rev-vdW-DF2": 0.31, "RPBE": 0.37}}, "agreement": {"barrier_from_above": "The 4 functionals span 0.20 eV (47% of r²SCAN+rVV10's value), and agree on the sign.", "binding_energy": "The 4 functionals span 0.68 eV (103% of r²SCAN+rVV10's value), and differ in sign.", "top_over_the_free_atom": "The 4 functionals span 0.71 eV (309% of r²SCAN+rVV10's value), and differ in sign."}, "rates": {"about": "log₁₀ of the passages a second of an atom at the upper landing, by Arrhenius's law with an assumed, and not calculated, attempt frequency of 10¹³ per second. It leaves out getting away on the far side, and the atom's leaving by easier ways.", "at_100_C": {"r²SCAN+rVV10": 7.2, "HSE06+rVV10": 9.5, "rev-vdW-DF2": 8.1, "RPBE": 6.8, "spread_in_decades": 2.7}, "at_400_C": {"r²SCAN+rVV10": 9.8, "HSE06+rVV10": 11.1, "rev-vdW-DF2": 10.3, "RPBE": 9.6, "spread_in_decades": 1.5}}, "landing_from_above": {"height_A": 2.06, "nearest_neighbours_A": {"C": [2.12, 2.13]}, "guest_hirshfeld_moment_muB": 0.77, "guest_bader_charge_e": 0.09, "largest_move_of_a_sheet_atom_A": 0.1, "cell_moment_muB": {"r²SCAN+rVV10": 1.0, "HSE06+rVV10": 1.0, "rev-vdW-DF2": 1.0, "RPBE": 1.0}, "work_function_of_the_upper_face_eV": 3.99}, "top_of_the_path": {"height_A": 0.0, "nearest_neighbours_A": {"O": [2.23]}, "guest_hirshfeld_moment_muB": 0.49, "guest_bader_charge_e": 0.34, "largest_move_of_a_sheet_atom_A": 0.02, "cell_moment_muB": {"r²SCAN+rVV10": 0.76, "HSE06+rVV10": 0.99, "rev-vdW-DF2": 0.74, "RPBE": 0.71}, "about_the_moments": "On so coarse a k-mesh a hybrid can give a sheet with little or no gap a false moment.", "work_function_of_the_upper_face_eV": 3.39, "energy_of_bending_the_sheet_alone_eV": 0.03}, "path": {"about": "From above to below, in r²SCAN+rVV10, without the finer mesh. Energies count from the landing from above, and the images' include the smearing's entropy.", "steps": [{"minimum_eV": 0.0, "height_A": 2.06, "nearest_neighbours_A": {"C": [2.12, 2.13]}}, {"hop": "climbed", "top_eV": 0.45, "images_height_A": [2.06, 2.1, 1.91, 1.42, 0.0, -1.35, -1.91, -2.11, -2.06], "images_eV": [0.0, 0.32, 0.36, 0.34, 0.43, 0.34, 0.36, 0.32, 0.0], "images_cell_moment_muB": [1.0, 1.0, 1.0, 1.0, 0.8, 1.0, 1.0, 1.0, 1.0]}, {"minimum_eV": 0.0, "height_A": -2.06, "nearest_neighbours_A": {"C": [2.12, 2.13]}}], "crosses_this_far_from_the_axis_A": 0.6}, "structures": {"about": "Cartesian positions in Å, from r²SCAN+rVV10, of the guest and of 24 of the sheet's atoms about its way.", "cell": [[14.728, 0.0, 0.0], [-7.364, 12.755, 0.0], [0.0, 0.0, 14.0]], "empty": ["C -1.21 3.51 0.00", "O 0.00 2.83 0.00", "C 2.43 -2.80 0.00", "C 3.66 -3.53 0.00", "O 2.45 -1.41 0.00", "O 2.45 1.41 0.00", "C 3.64 0.70 0.00", "C 1.21 3.51 0.00", "C 2.43 2.80 0.00", "C 3.64 -0.70 0.00", "C 4.89 -1.40 0.00", "C -3.66 -3.53 0.00", "C -4.89 -1.40 0.00", "C -3.64 0.70 0.00", "C -1.23 -4.93 0.00", "C -2.43 -2.80 0.00", "C -1.21 -3.51 0.00", "C -3.64 -0.70 0.00", "O -2.45 -1.41 0.00", "O -2.45 1.41 0.00", "C -2.43 2.80 0.00", "C 1.23 -4.93 0.00", "O 0.00 -2.83 0.00", "C 1.21 -3.51 0.00"], "landing_from_above": ["Cu -1.86 -3.26 2.09", "C -1.21 3.51 -0.01", "O 0.00 2.82 -0.01", "C 2.44 -2.80 -0.01", "C 3.66 -3.53 0.00", "O 2.45 -1.41 -0.01", "O 2.45 1.41 -0.01", "C 3.64 0.70 -0.01", "C 1.21 3.51 -0.01", "C 2.43 2.80 -0.01", "C 3.64 -0.70 -0.01", "C 4.89 -1.40 0.00", "C -3.67 -3.53 0.02", "C -4.89 -1.40 0.01", "C -3.65 0.71 0.00", "C -1.22 -4.94 0.02", "C -2.44 -2.79 0.09", "C -1.19 -3.51 0.09", "C -3.65 -0.70 0.00", "O -2.45 -1.40 -0.05", "O -2.45 1.41 -0.01", "C -2.43 2.80 -0.01", "C 1.23 -4.93 0.00", "O 0.01 -2.82 -0.06", "C 1.22 -3.51 -0.01"], "top_of_the_path": ["Cu -0.02 -0.58 0.00", "C -1.21 3.51 0.00", "O 0.00 2.82 0.00", "C 2.44 -2.81 0.00", "C 3.66 -3.53 0.00", "O 2.44 -1.41 0.00", "O 2.45 1.41 0.00", "C 3.65 0.71 0.00", "C 1.21 3.51 0.00", "C 2.43 2.80 0.00", "C 3.65 -0.70 0.00", "C 4.89 -1.40 0.00", "C -3.66 -3.53 0.00", "C -4.89 -1.40 0.00", "C -3.65 0.71 0.00", "C -1.23 -4.94 0.00", "C -2.44 -2.81 0.00", "C -1.23 -3.51 0.00", "C -3.65 -0.70 0.00", "O -2.44 -1.41 0.00", "O -2.45 1.41 0.00", "C -2.43 2.81 0.00", "C 1.23 -4.94 0.00", "O 0.00 -2.82 0.00", "C 1.23 -3.51 0.00"]}, "run_times": ["relaxation with r²SCAN+rVV10 in our DFT code (2 atoms): 4 s on 8 vCPUs (AMD EPYC).", "starting structures, relaxed by the learned potential PET-MAD-S 1.6 (66 atoms): 47 s on 4 vCPUs (AMD EPYC).", "r²SCAN+rVV10 relaxations in our DFT code, with searches for lower electronic states, 10 runs (66 to 67 atoms): 59 to 205 s each on 16 vCPUs (AMD EPYC).", "a search for resting places and paths, by the learned potential PET-MAD-S 1.6 (67 atoms): 69 s on 8 vCPUs (Intel Xeon).", "r²SCAN+rVV10 climbing elastic band in our DFT code, with a search for lower electronic states at its top (67 atoms): 1,242 s on 16 vCPUs (AMD EPYC).", "single points in our DFT code, with searches for lower electronic states, by r²SCAN+rVV10, rev-vdW-DF2, RPBE, 4 runs (1 to 67 atoms): 39 to 275 s each on 16 vCPUs (AMD EPYC).", "HSE06+rVV10 single point in our DFT code, started from r²SCAN+rVV10's, with searches for lower electronic states, 4 runs (1 to 67 atoms): 24 to 49 s each on one H200.", "single points in our DFT code, with searches for lower electronic states, by r²SCAN+rVV10 (66 atoms): 49 s on 16 vCPUs (AMD EPYC).", "r²SCAN+rVV10 relaxation of the solid metal in our DFT code (1 atoms): 9 s on 8 vCPUs (AMD EPYC)."]}